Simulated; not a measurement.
{"material": "amorphous SiO₂/largely crystalline HfO₂ with an oxide layer of 50% B and 50% Sr", "family": "dipole layers between amorphous silica and largely crystalline hafnia", "design": {"dopant": "B", "codopant": "Sr", "share": 50}, "added_cations_1e14_per_cm2": {"B": 3.63, "Sr": 3.63}, "method": "Learned potentials made this structure. NEP89 quenched the two films, and PET-MAD relaxed them, and then, with every mass set to 25 u, melted the middle of the stack at 5000 K, held it at 3200 K for 4.5 ps, cooled it to 1400 K in 9 ps and then to 100 K, and relaxed it. r²SCAN at 500 eV (PAW, Γ point, dipole correction) then relaxed it for up to 12 steps, towards 0.12 eV/Å. Atoms tagged 0 stayed where the potentials put them, and those tagged 2 moved as one body. The undoped stacks' and crystalline oxides' values were calculated beforehand in the DFT code, with the same PAW files. A threshold shift is the vacuum step of a blank, which is the same stack with a layer of HfO₂, less this stack's.", "check_against_measurements": "This method missed its check: for six elements, differences between mean shifts were 0.32 V off, where 0.25 was allowed and predicting no change gives 0.44. That supports a large change's direction, and not its size. The other quantities are unchecked. No measured shift was compared for B. Measured with Sr alone, in other stacks: the most negative of five caps of unknown dose (Kirsch et al., Applied Physics Letters, 2008), whose shifts were 0.25 to 0.6 V in size (Sivasubramani et al., VLSI Symposium 2007).", "limits": "There is no silicon channel, gate metal or fixed charge, and the layer was put at the interface by hand. The potentials have no explicit long-range electrostatics. PET-MAD's energies favour large dipoles more than r²SCAN's do, so it probably exaggerates differences between layers. The slab's free faces can set its gap. The melt's height is fixed by an assumed volume for each oxide, which the added thickness mostly repeats.", "note": "This is one small glass. Its step scatters from glass to glass by 0.6 to 1.2 V, depending on the layer, so only the mean of many is a prediction. A state's shares are as the DFT code divides it among the atoms, and another division would give other shares.", "zero_of_the_shifts": "The blank only adds HfO₂ to HfO₂, which should shift nothing, yet its vacuum step lies 0.26 ± 0.05 V from that of the stack with no layer, for an unknown cause. So the zero of these shifts is unsure by about that much, and those from the blank were mostly more negative than the measured ones.", "threshold_shift_of_all_cells_V": {"mean": -0.779, "standard_error": 0.09, "cells": 127, "mean_from_the_stack_with_no_layer": -0.516}, "r2SCAN": {"vacuum_step_hafnia_less_silica_eV": 1.665, "slab_gap_eV": 2.592, "highest_filled_state_shares": {"O": 0.95, "Si": 0.0, "Hf": 0.05, "B": 0.0, "Sr": 0.0}, "lowest_empty_state_shares": {"O": 0.65, "Si": 0.32, "Hf": 0.0, "B": 0.0, "Sr": 0.03}, "threshold_shift_V": -3.487, "largest_force_left_eV_per_angstrom": 0.101, "dopants": {"B": {"effective_coordination_number": 2.95, "oxygen_bond_angstrom": 1.374, "share_of_its_oxygens_on_Si": 0.33, "share_of_its_oxygens_on_Hf": 0.58}, "Sr": {"effective_coordination_number": 5.12, "oxygen_bond_angstrom": 2.54, "share_of_its_oxygens_on_Si": 0.52, "share_of_its_oxygens_on_Hf": 0.48}}, "Si_O_Si_bridges": 44, "oxygens_on_one_Si": 8, "O_O_bonds": 0}, "structure_from_the_learned_potentials": {"cell_angstrom": [10.5, 10.5, 29.0], "elements": "O O Si O O O O O O Si Si Si Si O O Si O Si O O O Si Si O O Si O O Si O O O O Si O Si Si O O Si O O O O O O O O Si O O O Si O O O O Si Si Si Si O Si Si O O O O O Si O O Hf O O Hf O Hf Hf O O O Hf Hf O O Hf O Hf O Hf O O O Hf O Hf O O O O O Hf O O O O O O O O O O O O O O O O Hf O O Hf Hf O O O Hf O O Hf Hf O O O Hf O O Hf Hf O Hf Hf Hf B O Sr O O O B O O B Sr Sr O O Sr B O O", "tags": "110010010100100011101110111010101001111001101001011001010110000100111010212121212121211122222212111112212222111211112111111211222211222212212122111111111111111111", "positions_angstrom": [[2.291, 5.09, 11.272], [4.65, 8.585, 9.998], [0.344, 5.976, 6.306], [9.718, 9.804, 5.495], [4.686, 4.164, 10.848], [4.152, 6.838, 7.993], [7.251, 0.693, 5.379], [7.998, 4.726, 11.357], [0.529, 8.757, 7.614], [7.314, 9.334, 13.282], [0.458, 9.596, 8.986], [3.5, 6.407, 6.566], [3.158, 4.899, 15.019], [6.832, 5.11, 6.856], [0.654, 3.058, 8.038], [5.507, 4.121, 6.725], [7.155, 9.997, 9.859], [8.308, 9.122, 10.645], [7.629, 5.729, 9.101], [6.113, 8.684, 7.999], [1.59, 2.43, 10.351], [5.322, 3.088, 9.786], [7.384, 6.099, 10.665], [4.323, 5.068, 6.109], [1.2, 9.179, 12.772], [2.262, 9.174, 11.597], [3.727, 5.079, 13.462], [5.189, 3.599, 8.233], [0.382, 2.091, 9.443], [5.562, 2.706, 5.853], [1.616, 4.275, 14.896], [8.28, 10.356, 7.582], [6.857, 0.234, 14.001], [6.818, 10.139, 8.266], [4.544, 0.043, 5.463], [3.91, 1.468, 11.507], [3.431, 4.339, 12.044], [5.959, 8.692, 12.562], [9.633, 9.294, 9.802], [5.759, 1.071, 6.016], [3.595, 9.379, 7.613], [3.113, 6.28, 15.86], [4.292, 1.833, 9.948], [9.48, 6.137, 7.236], [3.26, 2.697, 12.399], [8.721, 3.647, 7.587], [3.735, 7.748, 5.604], [1.672, 9.117, 10.04], [0.486, 8.895, 5.979], [9.428, 2.507, 10.215], [8.156, 7.509, 10.868], [1.92, 6.02, 6.784], [4.563, 8.34, 8.417], [5.844, 6.534, 11.112], [1.916, 9.595, 5.535], [4.082, 3.694, 15.587], [0.292, 7.362, 5.41], [4.996, 7.923, 11.461], [6.472, 1.653, 13.243], [8.717, 0.44, 6.111], [3.476, 9.358, 5.985], [0.119, 4.393, 5.828], [10.071, 3.192, 6.822], [8.098, 3.086, 11.027], [9.642, 1.796, 6.109], [0.574, 0.648, 8.61], [3.454, 8.038, 12.017], [3.017, 0.161, 11.735], [6.873, 2.775, 9.996], [8.234, 5.179, 7.723], [8.385, 9.733, 12.133], [5.866, 0.78, 7.612], [6.653, 5.887, 22.094], [10.142, 5.604, 19.88], [4.904, 7.001, 21.803], [3.103, 6.727, 18.158], [6.652, 4.514, 23.566], [4.893, 4.259, 19.527], [1.406, 3.224, 23.194], [9.915, 8.324, 19.179], [3.155, 4.515, 23.565], [6.65, 0.404, 19.991], [8.404, 8.474, 23.19], [3.248, 1.642, 18.41], [1.407, 9.729, 21.607], [3.941, 1.351, 15.172], [8.345, 4.38, 19.438], [6.668, 3.136, 19.886], [3.153, 5.887, 22.092], [3.154, 9.764, 23.566], [10.154, 0.641, 22.09], [10.154, 4.517, 23.567], [3.154, 2.074, 23.621], [6.654, 7.324, 23.619], [1.308, 9.302, 19.417], [1.406, 4.478, 21.61], [6.47, 6.874, 18.123], [8.074, 3.068, 17.778], [3.206, 5.63, 19.935], [8.045, 8.409, 14.368], [4.695, 8.085, 17.838], [8.402, 4.479, 21.611], [8.404, 3.223, 23.194], [10.252, 3.324, 16.038], [10.154, 2.075, 23.618], [3.153, 7.323, 23.617], [4.904, 1.752, 21.804], [10.154, 7.326, 23.618], [1.46, 5.37, 18.049], [2.125, 9.707, 15.58], [5.82, 2.638, 14.345], [8.402, 9.728, 21.606], [8.371, 0.544, 17.957], [10.257, 0.251, 19.947], [1.42, 7.885, 17.777], [4.922, 2.782, 18.045], [8.404, 7.003, 21.803], [6.778, 8.449, 19.352], [6.594, 5.676, 19.948], [6.653, 1.747, 18.437], [8.294, 5.892, 18.013], [4.985, 0.288, 17.946], [9.95, 2.081, 17.555], [6.654, 0.638, 22.094], [1.972, 10.442, 17.843], [3.163, 3.09, 19.837], [10.153, 9.767, 23.56], [1.405, 8.474, 23.19], [4.904, 9.725, 21.609], [1.406, 1.755, 21.803], [8.496, 9.732, 19.489], [1.329, 4.069, 19.518], [4.905, 4.476, 21.608], [6.655, 2.074, 23.62], [6.655, 9.765, 23.565], [4.905, 8.471, 23.192], [9.365, 7.952, 16.324], [8.404, 1.754, 21.802], [3.154, 0.638, 22.094], [10.243, 6.64, 17.852], [1.404, 7.004, 21.802], [4.851, 9.424, 19.455], [10.153, 5.889, 22.094], [4.905, 3.222, 23.192], [0.449, 4.443, 15.683], [3.075, 8.298, 19.695], [2.5, 4.336, 9.166], [7.749, 2.326, 12.437], [0.013, 5.699, 15.969], [1.479, 2.534, 18.03], [4.587, 2.527, 15.038], [10.001, 3.108, 19.399], [5.383, 1.216, 12.135], [1.431, 10.366, 16.543], [1.648, 1.064, 13.989], [4.682, 9.539, 15.815], [0.322, 0.608, 16.278], [4.914, 5.558, 17.965], [0.992, 7.684, 14.77], [8.15, 8.06, 15.749], [6.956, 7.855, 16.385], [3.236, 0.371, 19.975]]}, "structure_after_r2SCAN": {"cell_angstrom": [10.5, 10.5, 29.0], "elements": "O O Si O O O O O O Si Si Si Si O O Si O Si O O O Si Si O O Si O O Si O O O O Si O Si Si O O Si O O O O O O O O Si O O O Si O O O O Si Si Si Si O Si Si O O O O O Si O O Hf O O Hf O Hf Hf O O O Hf Hf O O Hf O Hf O Hf O O O Hf O Hf O O O O O Hf O O O O O O O O O O O O O O O O Hf O O Hf Hf O O O Hf O O Hf Hf O O O Hf O O Hf Hf O Hf Hf Hf B O Sr O O O B O O B Sr Sr O O Sr B O O", "tags": "110010010100100011101110111010101001111001101001011001010110000100111010212121212121211122222212111112212222111211112111111211222211222212212122111111111111111111", "positions_angstrom": [[2.453, 5.054, 11.225], [4.675, 8.576, 9.993], [0.344, 5.976, 6.306], [9.718, 9.804, 5.495], [4.822, 4.105, 10.748], [4.152, 6.838, 7.993], [7.251, 0.693, 5.379], [7.992, 4.693, 11.33], [0.529, 8.757, 7.614], [7.46, 9.275, 13.185], [0.458, 9.596, 8.986], [3.5, 6.407, 6.566], [3.448, 4.917, 14.73], [6.832, 5.11, 6.856], [0.654, 3.058, 8.038], [5.507, 4.121, 6.725], [7.152, 9.999, 9.836], [8.311, 9.1, 10.583], [7.648, 5.732, 9.098], [6.113, 8.684, 7.999], [1.678, 2.441, 10.289], [5.407, 2.994, 9.735], [7.375, 6.08, 10.666], [4.323, 5.068, 6.109], [1.039, 9.013, 12.49], [2.25, 9.148, 11.523], [4.166, 5.05, 13.243], [5.189, 3.599, 8.233], [0.428, 2.091, 9.444], [5.562, 2.706, 5.853], [1.964, 4.231, 14.427], [8.28, 10.356, 7.582], [7.0, 0.124, 13.992], [6.818, 10.139, 8.266], [4.544, 0.043, 5.463], [4.0, 1.368, 11.496], [3.625, 4.288, 11.937], [6.032, 8.646, 12.548], [9.622, 9.215, 9.722], [5.759, 1.071, 6.016], [3.595, 9.379, 7.613], [3.395, 6.331, 15.467], [4.428, 1.714, 9.941], [9.48, 6.137, 7.236], [3.413, 2.662, 12.32], [8.721, 3.647, 7.587], [3.735, 7.748, 5.604], [1.738, 9.117, 9.923], [0.486, 8.895, 5.979], [9.502, 2.505, 10.249], [8.135, 7.502, 10.864], [1.92, 6.02, 6.784], [4.563, 8.34, 8.417], [5.835, 6.512, 11.077], [1.916, 9.595, 5.535], [4.279, 3.762, 15.465], [0.292, 7.362, 5.41], [5.017, 7.908, 11.463], [6.558, 1.539, 13.258], [8.717, 0.44, 6.111], [3.476, 9.358, 5.985], [0.119, 4.393, 5.828], [10.071, 3.192, 6.822], [8.133, 3.054, 11.017], [9.642, 1.796, 6.109], [0.574, 0.648, 8.61], [3.479, 8.044, 12.002], [3.013, 0.129, 11.698], [6.968, 2.712, 9.921], [8.234, 5.179, 7.723], [8.396, 9.827, 11.996], [5.866, 0.78, 7.612], [7.053, 5.596, 21.56], [10.533, 5.323, 19.348], [5.305, 6.71, 21.269], [3.454, 6.511, 17.735], [7.052, 4.223, 23.032], [5.286, 3.973, 18.995], [1.806, 2.933, 22.66], [10.31, 8.04, 18.768], [3.555, 4.224, 23.031], [7.048, 0.12, 19.466], [8.805, 8.183, 22.656], [3.672, 1.372, 17.764], [1.807, 9.438, 21.074], [4.009, 1.4, 15.438], [8.72, 4.088, 18.924], [7.071, 2.843, 19.352], [3.553, 5.596, 21.558], [3.554, 9.473, 23.032], [10.554, 0.35, 21.556], [10.554, 4.226, 23.033], [3.555, 1.783, 23.087], [7.055, 7.033, 23.085], [1.708, 9.072, 18.908], [1.806, 4.187, 21.076], [6.83, 6.586, 17.656], [8.499, 2.788, 17.238], [3.568, 5.326, 19.433], [8.39, 8.315, 14.04], [5.061, 7.834, 17.393], [8.803, 4.188, 21.078], [8.805, 2.932, 22.66], [10.758, 2.966, 15.476], [10.555, 1.785, 23.084], [3.554, 7.032, 23.083], [5.305, 1.461, 21.27], [10.555, 7.036, 23.084], [1.853, 5.09, 17.521], [2.458, 9.576, 14.957], [5.939, 2.471, 14.398], [8.803, 9.437, 21.072], [8.756, 0.249, 17.444], [10.664, 0.018, 19.358], [1.748, 7.645, 17.293], [5.386, 2.535, 17.476], [8.804, 6.712, 21.269], [7.188, 8.174, 18.835], [6.972, 5.381, 19.429], [7.058, 1.45, 17.909], [8.647, 5.612, 17.527], [5.449, 0.007, 17.422], [10.308, 1.755, 17.16], [7.054, 0.347, 21.56], [2.49, 10.109, 17.27], [3.588, 2.808, 19.226], [10.554, 9.476, 23.026], [1.806, 8.183, 22.656], [5.304, 9.434, 21.075], [1.806, 1.464, 21.269], [8.881, 9.428, 18.982], [1.76, 3.772, 18.992], [5.305, 4.185, 21.074], [7.055, 1.783, 23.086], [7.055, 9.474, 23.031], [5.305, 8.18, 22.659], [9.644, 7.73, 15.984], [8.804, 1.464, 21.269], [3.554, 0.347, 21.56], [10.599, 6.36, 17.456], [1.804, 6.713, 21.268], [5.242, 9.187, 18.962], [10.554, 5.598, 21.56], [5.305, 2.932, 22.658], [0.767, 4.218, 15.227], [3.436, 8.031, 19.221], [2.558, 4.342, 9.124], [7.77, 2.274, 12.406], [0.232, 5.408, 15.551], [1.839, 2.21, 17.541], [4.743, 2.514, 15.159], [10.39, 2.839, 18.92], [5.437, 1.062, 12.186], [1.834, 10.088, 16.038], [1.758, 1.469, 14.039], [4.834, 9.207, 15.435], [0.65, 0.261, 15.924], [5.254, 5.321, 17.477], [1.133, 7.576, 14.43], [8.449, 7.832, 15.384], [7.23, 7.543, 15.892], [3.647, 0.107, 19.405]]}, "run_times": ["melt and quench of 2 cells with the learned potential PET-MAD, 64 runs (162 atoms): 2,868 to 6,389 s each on 4 vCPUs (AMD EPYC).", "r²SCAN relaxation, 128 runs (162 atoms): 114 to 1,656 s each on 16 vCPUs (AMD EPYC, Intel Xeon).", "HSE06 single point, 4 runs (162 atoms): 556 to 766 s each on 16 vCPUs (AMD EPYC, Intel Xeon)."]}